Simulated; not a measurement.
{"formula": "Cs2CuVSe4", "space_group": "Fddd", "property": "Bader charges", "method": {"name": "r²SCAN+rVV10, with Bader's analysis of the density", "program": "our DFT code", "known_error": "In our tests on over 100 crystals, our DFT code's and VASP's mean charges of an element differed by 0.01 e in the median, and by about 0.3 e at most, in perchlorates, where our DFT code's match a calculation with all the electrons."}, "notes": ["A Bader charge is not an oxidation state: in a salt it's usually smaller, and in an alloy it also counts how the atoms share the space.", "Our own script averages the atoms' charges, and gives any maximum of the density on a bond between two like atoms of a non-metal or metalloid to those atoms.", "The remaining notes are on the crystal's structure and ground state.", "r²SCAN+rVV10 puts Cu's and Ag's filled d levels too high, so such a compound's gap is typically 0.6 to 1.1 eV too narrow, and can close."], "structure": {"origin_choice": 2, "cell": {"a": 5.646, "b": 14.346, "c": 24.872}, "sites": [["Cs", "16g", 0.125, 0.125, 0.4455], ["Cu", "8a", 0.125, 0.125, 0.125], ["V", "8b", 0.125, 0.125, 0.625], ["Se", "32h", 0.1097, 0.2828, 0.9284]], "relaxed_in": "r²SCAN+rVV10", "starting_structure": "a calculated one, made by putting other elements into a structure from the Materials Project or the Crystallography Open Database and relaxing it with the learned potential PET-OMat"}, "values": {"mean_charges_e": {"Cs": 0.8, "Cu": 0.39, "V": 1.42, "Se": -0.85}, "mean_basin_volumes_Å3": {"Cs": 38.0, "Cu": 14.6, "V": 10.6, "Se": 37.6}}, "ground_state": {"method": "r²SCAN+rVV10", "program": "our DFT code", "energy_above_hull_meV_per_atom": 0, "magnetic_order": "none"}, "run_times": {"this_property": ["Our DFT code, r²SCAN+rVV10 single point with Bader charges (16 atoms, 80 k-points): 29 s on 16 vCPUs (Intel Xeon)."]}}